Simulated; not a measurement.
{"formula": "Li6TeS2", "space_group": "I4/mmm", "property": "Bader charges", "method": {"name": "r²SCAN, with Bader's analysis of the density", "program": "our DFT code", "known_error": "In our tests on over 100 crystals, our DFT code's and VASP's mean charges of an element differed by 0.01 e in the median, and by about 0.3 e at most, in perchlorates, where our DFT code's match a calculation with all the electrons."}, "notes": ["A Bader charge is not an oxidation state: in a salt it's usually smaller, and in an alloy it also counts how the atoms share the space.", "Our own script averages the atoms' charges, and gives any maximum of the density on a bond between two like atoms of a non-metal or metalloid to those atoms.", "The values leave out spin–orbit coupling.", "The remaining notes are on the crystal's structure and ground state.", "The gap in r²SCAN is typically 20 to 30% too narrow, by our tests."], "values": {"mean_charges_e": {"Li": 0.88, "Te": -1.73, "S": -1.77}, "mean_basin_volumes_Å3": {"Li": 3.7, "Te": 53.6, "S": 41.8}}, "structure": {"cell": {"a": 4.199, "c": 18.11}, "sites": [["Li", "4d", 0, 0.5, 0.25], ["Li", "8g", 0, 0.5, 0.095], ["Te", "2a", 0, 0, 0], ["S", "4e", 0, 0, 0.3271]], "relaxed_in": "r²SCAN", "starting_structure": "a calculated one from the Alexandria database"}, "ground_state": {"method": "r²SCAN", "program": "our DFT code", "energy_above_hull_meV_per_atom": 38, "magnetic_order": "none"}, "run_times": {"this_property": ["Our DFT code, r²SCAN single point with Bader charges (9 atoms, 243 k-points): 8 s on 4 vCPUs (Intel Xeon)."]}}